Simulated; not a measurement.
{"formula": "Ag2Ta4O11", "space_group": "R-3c", "property": "Raman spectrum", "method": {"name": "harmonic modes at Γ, from force constants, Born charges and Raman tensors by perturbation theory in r²SCAN, with Placzek's formula for a powder's areas at 532 nm and 300 K, off resonance", "program": "The DFT code, with our own scripts for the modes, their symmetries and their areas", "known_error": "In our tests on 40 insulators, half of 110 measured Raman lines were met within 1.4%, and nine in ten within 7%; the line of largest area was the one that is measured strongest in 8 of 10 crystals (whose spectra we took from memory), and no efficiency was set against a measured one."}, "notes": ["Strongest means of largest area. Widths aren't calculated, and a narrow line may stand taller.", "Only a few kinds of bond are examined in naming a mode's motion, so it may also stretch others.", "The values leave out spin–orbit coupling.", "The remaining notes are on the crystal's structure and ground state.", "r²SCAN puts Cu's and Ag's filled d levels too high, so such a compound's gap is typically 0.8 to 1.5 eV too narrow, and can close."], "caution": "Some of these results are doubtful; see the notes after them.", "structure": {"cell": {"a": 6.213, "c": 36.957}, "sites": [["Ag", "12c", 0, 0, 0.1707], ["Ta", "6b", 0, 0, 0], ["Ta", "18e", 0.3635, 0, 0.25], ["O", "12c", 0, 0, 0.0932], ["O", "18e", 0.752, 0, 0.25], ["O", "36f", 0.0347, 0.2768, 0.531]], "relaxed_in": "r²SCAN", "starting_structure": "a calculated one from the Materials Project"}, "values": {"lines_allowed_by_symmetry": 23, "strongest_line_cm-1": 505, "strongest_line_percent_of_area": 20, "strongest_line_efficiency_1e-9_per_cm_per_sr": 270, "total_efficiency_1e-9_per_cm_per_sr": 1300, "lines": [{"frequency_cm-1": 50, "symmetry": "Eg", "area_percent_of_strongest": 9, "kinetic_energy_and_motion": "Ta 75%"}, {"frequency_cm-1": 57, "symmetry": "A1g", "area_percent_of_strongest": 2, "kinetic_energy_and_motion": "Ag 99%"}, {"frequency_cm-1": 64, "symmetry": "Eg", "area_percent_of_strongest": 12, "kinetic_energy_and_motion": "Ag 85%"}, {"frequency_cm-1": 72, "symmetry": "Eg", "area_percent_of_strongest": 2, "kinetic_energy_and_motion": "Ag 96%"}, {"frequency_cm-1": 140, "symmetry": "Eg", "area_percent_of_strongest": 63, "kinetic_energy_and_motion": "Ta 66%, O 28%"}, {"frequency_cm-1": 159, "symmetry": "A1g", "area_percent_of_strongest": 11, "kinetic_energy_and_motion": "Ta 93%"}, {"frequency_cm-1": 176, "symmetry": "Eg", "area_percent_of_strongest": 41, "kinetic_energy_and_motion": "Ta 70%, O 30%"}, {"frequency_cm-1": 183, "symmetry": "A1g", "area_percent_of_strongest": 9, "kinetic_energy_and_motion": "O 99%"}, {"frequency_cm-1": 218, "symmetry": "Eg", "area_percent_of_strongest": 12, "kinetic_energy_and_motion": "O 88%"}, {"frequency_cm-1": 255, "symmetry": "Eg", "area_percent_of_strongest": 13, "kinetic_energy_and_motion": "O 80%, Ta 20%"}, {"frequency_cm-1": 298, "symmetry": "Eg", "area_percent_of_strongest": 66, "kinetic_energy_and_motion": "O 97%"}, {"frequency_cm-1": 312, "symmetry": "Eg", "area_percent_of_strongest": 25, "kinetic_energy_and_motion": "O 74%, Ta 26%"}, {"frequency_cm-1": 322, "symmetry": "A1g", "area_percent_of_strongest": 15, "kinetic_energy_and_motion": "O 99%"}, {"frequency_cm-1": 389, "symmetry": "Eg", "area_percent_of_strongest": 26, "kinetic_energy_and_motion": "O 95%"}, {"frequency_cm-1": 410, "symmetry": "Eg", "area_percent_of_strongest": 16, "kinetic_energy_and_motion": "O 99%"}, {"frequency_cm-1": 463, "symmetry": "A1g", "area_percent_of_strongest": 4, "kinetic_energy_and_motion": "O 96%"}, {"frequency_cm-1": 496, "symmetry": "Eg", "area_percent_of_strongest": 5, "kinetic_energy_and_motion": "O 98%; stretches Ta–O"}, {"frequency_cm-1": 505, "symmetry": "A1g", "area_percent_of_strongest": 100, "kinetic_energy_and_motion": "O 100%"}, {"frequency_cm-1": 550, "symmetry": "Eg", "area_percent_of_strongest": 6, "kinetic_energy_and_motion": "O 100%; stretches Ta–O"}, {"frequency_cm-1": 640, "symmetry": "Eg", "area_percent_of_strongest": 17, "kinetic_energy_and_motion": "O 99%; stretches Ta–O"}, {"frequency_cm-1": 689, "symmetry": "Eg", "area_percent_of_strongest": 32, "kinetic_energy_and_motion": "O 99%; stretches Ta–O"}, {"frequency_cm-1": 880, "symmetry": "A1g", "area_percent_of_strongest": 3, "kinetic_energy_and_motion": "O 100%; stretches Ta–O"}, {"frequency_cm-1": 883, "symmetry": "Eg", "area_percent_of_strongest": 8, "kinetic_energy_and_motion": "O 100%; stretches Ta–O"}], "optical_modes_by_where_symmetry_allows_them": {"Raman": "7A1g + 16Eg", "infrared": "9A2u + 17Eu", "neither Raman nor infrared": "8A1u + 9A2g"}, "mean_electronic_permittivity": 5.52}, "ground_state": {"method": "r²SCAN", "program": "dft", "energy_above_hull_meV_per_atom": 0, "magnetic_order": "none"}, "notes_on_the_results": {"notes": ["The line at 298 cm⁻¹ is 66% as strong as the strongest, so the calculation's error could make them change places.", "In the vibration at 505 cm⁻¹, with the largest move of an atom taken as 0.1 Å, the first-order changes of length include −0.01 to +0.04 Å for Ta–O (1.97 to 2.02 Å long, and changing most at 1.97).", "For the three strongest lines, the sites with at least 15% of the kinetic energy are: O3 (78%) in the A1g line at 505 cm⁻¹; O3 (83%) in the Eg line at 298 cm⁻¹; Ta2 (66%) and O3 (19%) in the Eg line at 140 cm⁻¹. An element's sites are numbered in the structure's order.", "With a least direct gap of only 2.96 eV in r²SCAN, the Raman strengths are rough, and in our test a gap of 1.2 eV gave ZnO the wrong strongest line. They grow fast as a gap narrows, so any error in the gap shows in them, and a laser of 2.33 eV that is near the real gap, or above it, gives other strengths, by resonance.", "A separate calculation of its harmonic spectrum, by frozen waves, found no imaginary mode at its own wavevectors."]}, "run_times": {"this_property": ["r²SCAN DFPT Γ-point phonons, permittivity and Born charges with their ground state (34 atoms, 49 k-points, further k-points of its own for the field's response): 2.8 min on 16 vCPUs (AMD EPYC).", "r²SCAN DFPT Raman tensors and χ⁽²⁾ with their ground state (34 atoms, 4×4×4 k-mesh, further k-points of its own for the field's response): 4.4 min on 16 vCPUs (AMD EPYC).", "Together these used 1.9 vCPU-hours."]}}